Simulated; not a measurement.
{"formula": "Mg2SeS", "space_group": "R-3m", "property": "doping limits", "method": {"name": "r²SCAN supercells of the charged native defects, at one k-point, corrected for their size, and set against HSE06's band edges", "program": "VASP 6.6.1, with our DFT code for the band edges and the permittivity, and pydefect 0.10.1 for the correction", "known_error": "Where two crystals' limits differed by 0.75 eV or more, the one with the lower value had reached the higher measured carrier density in 26 of 26 p-type pairs, mostly against three oxides, and 36 of 47 n-type ones, and in wide gaps the limits can be too hopeful by 0.7 eV or more."}, "notes": ["The limits are from vacancies of Mg, Se and S; interstitial Mg, Se and S; the antisites S on Mg, Se on Mg, Mg on S and Mg on Se. Net charges are in brackets, with any spin. With its electrons paired, each is taken at its usual charges, or, if it has none, at growing charges of both signs, up to one that is too great for it, and beyond 4 only as far as its ions' full charges lead. Unpaired electrons are tried where one of those states has a level for them. A listed state needn't be the defect's stable one anywhere in the gap, and at a high charge may include carriers that the host traps beside it. The supercell has 48 atoms, and its images lie 10.0 Å apart. There, at one mean-value k-point, away from Γ, VASP relaxed 69 defect structures with PBEsol, and then, with r²SCAN, each defect's best at each charge that it held. A relaxation stops, often at its first step in the second functional, once it is predicted to gain under 4 meV more in the first or 8 meV in the second, and that gain is counted. One that runs out of steps may have up to 50 meV left. The size correction (after Kumagai and Oba) uses a static permittivity of 15.9 to 16.1 by axis.", "A limit is the Fermi level at which the first of these native defects costs nothing, and says nothing of whether a dopant dissolves or is shallow.", "The remaining notes are on the crystal's structure and ground state.", "The gap in r²SCAN is typically 20 to 30% too narrow, by our tests."], "caution": "Some of these results are doubtful; see the notes after them.", "structure": {"cell": {"a": 3.775, "c": 18.497}, "sites": [["Mg", "6c", 0, 0, 0.2469], ["Se", "3a", 0, 0, 0], ["S", "3b", 0, 0, 0.5]], "relaxed_in": "r²SCAN", "starting_structure": "a calculated one from the Alexandria database"}, "values": {"host_band_gap_eV": 2.89, "p_type_limit_above_valence_band_eV": -0.11, "n_type_limit_below_conduction_band_eV": -0.05, "growth_for_these_limits": "the best for each doping"}, "ground_state": {"method": "r²SCAN", "program": "our DFT code", "energy_above_hull_meV_per_atom": 19, "magnetic_order": "none"}, "notes_on_the_results": {"notes": ["Aligned by the mean electrostatic potential, HSE06's valence-band top lies 0.35 eV below r²SCAN's, and its conduction-band bottom 0.08 eV below r²SCAN's, whose gap is 2.62 eV with the supercell's settings. The chemical potentials are bounded by the crystal's competing phases, calculated in our DFT code with r²SCAN at 0 K. Any lower form of its own formula is ignored. These energies put the crystal 19 meV per atom above its competing phases of other formulas, which is within the functional's error, so it is taken as level with them, which narrows the chemical potentials' range or fixes them.", "p-type limit: −0.11 eV, counted from the valence-band top into the gap, and so inside the band. Only with the Fermi level there would the Se vacancy (2+) cost nothing. In a gap this wide, the error in that edge leaves it open whether p-type doping is hindered. This is with chemical potentials, counted from the elements at 0 K, of −2.91 eV for Mg, −0.03 eV for Se and −0.44 eV for S, in equilibrium with solid MgS from the Materials Project, solid MgSe from the Materials Project and solid MgSe₂ from the Materials Project.", "In that growth, with the Fermi level at the valence-band top, the formation energies, in the order in which the donors would pin it, are 0.23 eV for the Se vacancy (2+), 0.35 eV for Se on Mg (2+), 0.58 eV for the S vacancy (2+), 1.42 eV for S on Mg (2+), 3.50 eV for Mg on Se (4+), 1.80 eV for interstitial Mg (2+), 3.83 eV for Mg on S (4+), 3.81 eV for Mg on Se (3+, spin 1/2), 4.04 eV for Mg on S (3+, spin 1/2), 1.37 eV for Se on Mg (+, spin 1/2), 2.13 eV for S on Mg (+, spin 1/2), 2.28 eV for the Se vacancy (+, spin 1/2), 2.33 eV for the S vacancy (+, spin 1/2), 4.96 eV for Mg on S (2+), 4.98 eV for Mg on Se (2+), 4.50 eV for interstitial Mg (+, spin 1/2), 7.21 eV for Mg on Se (+, spin 1/2) and 7.23 eV for Mg on S (+, spin 1/2). Around the Se vacancy (2+), its 6 nearest Mg (at first 2.70 Å away) move about 0.25 Å outwards.", "n-type limit: −0.05 eV, counted from the conduction-band bottom into the gap, and so inside the band. Only with the Fermi level there would the Mg vacancy (2−) cost nothing. In a gap this wide, the error in that edge leaves it open whether n-type doping is hindered. This is with chemical potentials, counted from the elements at 0 K, of 0.00 eV for Mg, −2.95 eV for Se and −3.35 eV for S, in equilibrium with elemental Mg, solid MgS from the Materials Project and solid MgSe from the Materials Project.", "In that growth, with the Fermi level at the conduction-band bottom, the formation energies, in the order in which the acceptors would pin it, are 0.10 eV for the Mg vacancy (2−), 2.71 eV for the S vacancy (2−), 5.78 eV for S on Mg (4−), 5.91 eV for Se on Mg (4−), 3.13 eV for the Se vacancy (2−), 1.92 eV for the S vacancy (−, spin 1/2), 5.88 eV for S on Mg (3−, spin 1/2), 5.89 eV for Se on Mg (3−, spin 1/2), 2.27 eV for the Se vacancy (−, spin 1/2), 4.60 eV for Mg on S (2−), 4.99 eV for Mg on Se (2−), 5.00 eV for S on Mg (2−), 5.09 eV for Se on Mg (2−), 5.29 eV for interstitial S (2−), 5.86 eV for interstitial Se (2−), 4.12 eV for Mg on S (−, spin 1/2), 4.19 eV for Mg on Se (−, spin 1/2), 5.32 eV for interstitial S (−, spin 1/2), 5.67 eV for interstitial Se (−, spin 1/2), 6.96 eV for Se on Mg (−, spin 1/2) and 7.09 eV for S on Mg (−, spin 1/2). Where a defect costs more at a greater charge, by these energies it never takes that charge with the Fermi level in the gap. Around the Mg vacancy (2−), its 3 nearest S (at first 2.64 Å away) move about 0.1 Å outwards, and its 3 nearest Se (at first 2.70 Å away) move about 0.05 Å outwards.", "HSE06 often falls short in a gap this wide. DD-RSH-CAM, a hybrid whose exact exchange follows the crystal's screening in r²SCAN, puts the band edges 3.4 eV apart, by our DFT code and without spin–orbit coupling. With its edges in place of HSE06's, the same defects would give a p-type limit of 0.17 eV and an n-type limit of 0.19 eV. In our tests on four oxides and nitrides, published n-type limits lay within about 0.2 eV of DD-RSH-CAM's, and three p-type ones between the two hybrids'.", "S on Mg (4+), S on Mg (3+), Se on Mg (4+) and Se on Mg (3+) are left out, since each doesn't hold that charge here, and takes electrons from the valence band or from distant atoms. Mg on S (4−), Mg on S (3−), Mg on Se (4−) and Mg on Se (3−) are left out, since each doesn't hold that charge here, and gives electrons to the conduction band or to distant atoms. Whether a defect holds a charge was tested only in PBEsol or r²SCAN, so a state that is left out might be held with the Fermi level between r²SCAN's band edge and HSE06's. The p-type limit lies beyond r²SCAN's own band edge, so such a state could pin the Fermi level sooner. A hole or an electron in a wide orbital that is made of a band's own states is taken to move with that band's edge from r²SCAN to HSE06. The formation energies above include that change, which is −0.08 eV for interstitial Mg (+, spin 1/2)."]}, "run_times": {"this_property": ["Our DFT code, r²SCAN single point (4 atoms, 108 k-points): 4 s on 4 vCPUs (Intel Xeon).", "Our DFT code, HSE06 single point (4 atoms, 108 k-points): 10 s on 16 vCPUs (Intel Xeon).", "Our DFT code, r²SCAN single point with band energies (4 atoms, 256 k-points, bands at 4 k-points): 6 s on 4 vCPUs (Intel Xeon).", "Our DFT code, r²SCAN DFPT Γ-point phonons, permittivity and Born charges with their ground state (4 atoms, 108 k-points, further k-points of its own for the field's response): 18 s on 4 vCPUs (AMD EPYC).", "pydefect, finite-size charge corrections, 108 runs: 1 to 3 s each on 4 vCPUs (AMD EPYC), summing to 4.5 min.", "Our DFT code, r²SCAN DFPT permittivity and Born charges with their ground state (4 atoms, 108 k-points, further k-points of its own for the field's response): 17 s on 4 vCPUs (Intel Xeon).", "Our DFT code, RPA@r²SCAN dielectric matrix at one q-point with its ground state (4 atoms, 4 k-points, 683 empty bands, 150 eV screening cutoff): 7 s on 4 vCPUs (Intel Xeon).", "Our DFT code, DD-RSH-CAM single point (4 atoms, 108 k-points): 9 s on 16 vCPUs (Intel Xeon).", "Its runs, timed or not, include those on the perfect crystal, and any on an element, but not those behind its hull of competing phases."]}}